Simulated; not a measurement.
{"molecule": "BMe2(AsH3)", "what": "The cross section and rate for the ionisation of (arsine)dimethylboron by electrons, with its polarisability, in the gas", "formula": "C2H9AsB", "ligands": {"Me": "methyl", "AsH3": "arsine"}, "about": "Each species is calculated as one molecule in vacuum, in its lowest form found. Molecules are chosen to fill series, and some have never been made.", "series": ["The ions of MMe2(AsH3), in the gas", "The ions of B(AsH3)X2, in the gas", "The ions of BMe2L (L neutral), in the gas", "The ions of BMeₙ(AsH3), in the gas"], "method": {"structure": "The lowest form found of the neutral, a doublet, from starts that the learned potential OrbMol-v2 proposed. It was relaxed in ωB97X-D3(BJ), in PySCF.", "cross_section": "The binary-encounter-Bethe (BEB) model of Kim and Rudd (Phys. Rev. A 50, 3954), a formula with no fitted constant, on the binding and kinetic energies of Hartree–Fock orbitals from PySCF 2.15.1. Those are in def2-TZVP. The level with the largest share (98%) of the orbital that ωB97X-D3(BJ)'s ion lacks is moved to ωB97M-V's vertical ionisation energy, as is any that lies above that, and the others keep Hartree–Fock's energies, which are often too deep. The rates depend strongly on those levels, so they're rougher than the peak. It's the total over all the ions that a collision gives, but leaves out excitation followed by autoionisation. Orbitals of like energies are listed together. Atoms beyond Ne have that basis uncontracted, and SBKJC core potentials, after Huo and Kim (Chem. Phys. Lett. 319, 576). Ionisation from those cores is left out.", "on_G₀W₀'s_levels": "The same sum, on ωB97X-D3(BJ)'s orbitals in that basis, with their binding energies from PySCF's G₀W₀ (density-fitted, by analytic continuation), and with no level moved. Each estimates a band of the photoelectron spectrum, without spin–orbit coupling, though beyond about 20 eV a real band often breaks up into satellites. Levels that DFT puts deeper than 40 eV only keep DFT's energies, and are marked so. A level's make-up is Löwdin's, in the free atoms' orbitals. Each spin has levels of its own, which only roughly stand for the ion's multiplets.", "dipole_and_polarisability": "ωB97M-V without its VV10 term, in PySCF, with all electrons in x2c-TZVPPall and diffuse functions. The polarisability is the electronic part alone, from the dipole in small static fields."}, "checks_against_measurements": ["On 13 measured peak cross sections of main-group molecules (etchants, CO2 and halides of Si, Ga, Ge and Sn), BEB on Hartree–Fock's levels is off by a mean of 1.54 Å² (20.6%), and it misses the limits that were set beforehand (20% in values, 50% in their differences, and 85% of those with the right sign). Its mean signed error is -9.8%, and its largest is 3.71 Å². Its differences between related molecules are 38% off, and 10 of the 11 that are clearly not zero have the right sign. On those 13, BEB on G₀W₀'s levels is off by 22.7%, and misses the limits too. On 7 more (alcohols, oxides of nitrogen and C2H2), which are too few to judge, the two are off by 12.5% and 20.6%, or 16.1% and 19.5% with a rough value for SiMe4.", "The rates, and the cross sections away from the peak, aren't checked.", "On 240 measured photoelectron bands up to 20 eV, of 50 small closed-shell molecules with no metal (matched in order), G₀W₀ is off by a mean of 0.24 eV (1.6%) and at most 1.0 eV, which passes the limit of 3% that was set beforehand. On 58 measured first bands of closed shells, many with heavy atoms, G₀W₀ is off by a mean of 0.15 eV (1.3%) and at most 0.5 eV, which passes the limit of 3% that was set beforehand. Radicals' aren't checked.", "On 16 measured polarisabilities (of hydrides, halides, three metallocenes and OsO4), ωB97M-V is off by a mean of 0.31 Å³ (3.6%), which passes the limit of 6% that was set beforehand, as do its trends. It had no case like this one, so this counts as unchecked."], "vertical_ionisation_energy_eV": {"ωB97M-V": 5.73, "PBE0-D3(BJ)": 5.92, "r²SCAN-D4": 5.99, "B2GP-PLYP-D3(BJ)": 5.77, "CCSD(T)": 5.83}, "Hartree–Fock_orbitals_[binding_eV,kinetic_eV,electrons]": [[6.2, 19.2, 1, "moved to the ionisation energy"], [11.3, 24.4, 1], [11.6, 24.9, 1], [12.0, 31.3, 2], [13.7, 15.6, 1], [13.9, 25.1, 4], [14.3, 18.3, 1], [14.5, 23.2, 1], [15.1, 16.7, 2], [15.1, 22.3, 3], [16.1, 26.3, 1], [17.1, 25.1, 1], [23.8, 12.9, 1], [24.0, 14.3, 1], [24.6, 33.5, 2], [25.8, 29.1, 2], [205.9, 296.7, 2], [304.3, 435.9, 4]], "BEB_cross_section_Å²": {"8 eV": 0.777, "10 eV": 1.34, "12 eV": 1.81, "15 eV": 3.07, "20 eV": 6.32, "30 eV": 10.5, "50 eV": 13.5, "70 eV": 13.8, "100 eV": 13.0, "200 eV": 9.81, "500 eV": 5.54, "1000 eV": 3.31}, "its_peak": {"eV": 64, "Å²": 13.8}, "BEB_rate_coefficient_for_Maxwellian_electrons_m³_per_s": {"kT = 2 eV": {"value": 1.7e-15, "with_the_methods'_highest_and_lowest_ionisation_energies": [1.4e-15, 1.7e-15]}, "kT = 3 eV": {"value": 6.9e-15, "with_the_methods'_highest_and_lowest_ionisation_energies": [6.1e-15, 6.9e-15]}, "kT = 5 eV": {"value": 2.8e-14, "with_the_methods'_highest_and_lowest_ionisation_energies": [2.6e-14, 2.8e-14]}, "kT = 10 eV": {"value": 1.1e-13, "with_the_methods'_highest_and_lowest_ionisation_energies": [1.1e-13, 1.1e-13]}}, "on_G₀W₀'s_levels": {"G₀W₀_levels_[binding_eV,kinetic_eV,electrons,make-up]": [[6.0, 20.1, 1, "54% B 2p, 30% H 1s"], [10.8, 25.5, 1, "31% C 2p, 27% As 4p"], [11.0, 25.8, 1, "32% C 2p, 25% As 4p"], [11.1, 32.0, 2, "60% C 2p, 20% B 2p"], [13.1, 17.6, 1, "48% H 1s, 35% As 4p"], [13.1, 25.9, 4, "53% C 2p, 40% H 1s"], [13.5, 19.7, 1, "47% H 1s, 25% C 2p"], [13.7, 21.5, 1, "44% C 2p, 35% H 1s"], [14.1, 22.5, 3, "48% C 2p, 31% H 1s"], [14.4, 16.2, 2, "45% H 1s, 38% As 4p"], [14.9, 25.7, 1, "34% C 2p, 25% As 4p"], [15.4, 25.2, 1, "30% C 2p, 26% As 4p"], [21.4, 20.0, 1, "34% As 4s, 31% H 1s"], [21.5, 21.0, 1, "32% H 1s, 31% As 4s"], [21.6, 34.4, 2, "49% C 2s, 34% H 1s"], [22.5, 22.9, 2, "30% H 1s, 29% C 2s"], [185.6, 296.3, 2, "99% B 1s", "DFT's"], [278.5, 435.5, 4, "99% C 1s", "DFT's"]], "BEB_cross_section_Å²": {"8 eV": 0.624, "10 eV": 1.14, "12 eV": 1.76, "15 eV": 3.45, "20 eV": 7.09, "30 eV": 11.8, "50 eV": 14.8, "70 eV": 15.0, "100 eV": 14.1, "200 eV": 10.6, "500 eV": 5.95, "1000 eV": 3.55}, "its_peak": {"eV": 62, "Å²": 15.1}, "BEB_rate_coefficient_for_Maxwellian_electrons_m³_per_s": {"kT = 2 eV": 1.5e-15, "kT = 3 eV": 6.7e-15, "kT = 5 eV": 3e-14, "kT = 10 eV": 1.3e-13}, "agreement": "Its first level, at 5.96 eV, is 4% above ωB97M-V's vertical ionisation energy. Its peak is 9% above that on Hartree–Fock's levels, and its rate at kT = 3 eV is 3% below theirs."}, "in_ωB97M-V": {"dipole_moment_D": 1.93, "mean_polarisability_Å³": 13.0}, "atoms_in_ωB97X-D3(BJ)_Å": "B 0.000 0.000 0.000; C 1.027 -0.606 -1.046; H 1.922 0.038 -1.108; H 0.632 -0.710 -2.071; H 1.394 -1.604 -0.740; C 0.355 0.345 1.507; H 0.652 -0.553 2.081; H 1.224 1.026 1.540; H -0.459 0.832 2.071; As -1.921 -0.170 -0.442; H -2.218 0.048 -1.901; H -2.891 -1.369 -0.248; H -2.785 0.851 0.249", "run_times": ["ωB97X-D3(BJ) relaxations of a neutral species, with its vibrations, and its single points in four functionals and with spin–orbit coupling, and its ions at that structure, its Hartree–Fock orbitals and its dipole in small fields, in PySCF (13 atoms): 467 s on 4 vCPUs (Intel Xeon).", "ωB97X-D3(BJ) single points of a neutral and its cation, with the neutral's Hartree–Fock orbitals and G0W0 levels, in PySCF (13 atoms): 74 s on 4 vCPUs (AMD EPYC)."]}